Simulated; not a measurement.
{"formula": "Mg3Pd2PtZn3", "space_group": "P-62m", "property": "Bader charges", "method": {"name": "r²SCAN, with Bader's analysis of the density", "program": "our DFT code", "known_error": "In our tests on over 100 crystals, our DFT code's and VASP's mean charges of an element differed by 0.01 e in the median, and by about 0.3 e at most, in perchlorates, where our DFT code's match a calculation with all the electrons."}, "notes": ["A Bader charge is not an oxidation state: in a salt it's usually smaller, and in an alloy it also counts how the atoms share the space.", "Our own script averages the atoms' charges, and gives any maximum of the density on a bond between two like atoms of a non-metal or metalloid to those atoms.", "Electrons between the atoms, as in an electride, count as an atom's unless the density has a maximum there.", "The values leave out spin–orbit coupling."], "values": {"mean_charges_e": {"Mg": 1.57, "Pd": -1.14, "Pt": -2.11, "Zn": -0.11}, "mean_basin_volumes_Å3": {"Mg": 5.7, "Pd": 22.4, "Pt": 28.3, "Zn": 16.6}}, "structure": {"cell": {"a": 7.511, "c": 2.863}, "sites": [["Mg", "3f", 0.2963, 0, 0], ["Pd", "2c", "1/3", "2/3", 0], ["Pt", "1b", 0, 0, 0.5], ["Zn", "3g", 0.628, 0, 0.5]], "relaxed_in": "r²SCAN", "starting_structure": "a calculated one from the Alexandria database"}, "ground_state": {"method": "r²SCAN", "program": "our DFT code", "energy_above_hull_meV_per_atom": 101, "magnetic_order": "none"}, "run_times": {"this_property": ["Our DFT code, r²SCAN single point with Bader charges (9 atoms, 833 k-points): 18 s on 4 vCPUs (AMD EPYC)."]}}